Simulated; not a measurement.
{"formula": "C20H14CuN10O14S4", "space_group": "P-1", "property": "band gap", "method": {"name": "HSE06, without phonons or spin–orbit coupling", "program": "dft", "known_error": "In our tests on nine magnetic oxides of copper, HSE06's gap was always wider than the measured one, by 1.4 eV on average."}, "notes": ["Excitations within a partly filled d shell can absorb light far below this gap.", "Coordinates of k are in the reciprocal axes of the conventional cell.", "The remaining notes are on the crystal's structure and ground state.", "r²SCAN+rVV10 can choose the wrong magnetic order, or give one to a crystal that really has none."], "caution": "The crystal's structure or ground state is in some doubt; see the notes after the results.", "structure": {"cell": {"a": 8.895, "b": 9.128, "c": 10.327, "alpha": 65.23, "beta": 86.98, "gamma": 69.23}, "sites": [["Cu", "1a", 0, 0, 0], ["C", "2i", 0.0784, 0.3475, 0.7252], ["C", "2i", 0.0987, 0.1851, 0.7211], ["C", "2i", 0.1449, 0.463, 0.6315], ["C", "2i", 0.2007, 0.071, 0.2329], ["C", "2i", 0.1969, 0.1555, 0.6121], ["C", "2i", 0.2336, 0.424, 0.5287], ["C", "2i", 0.2623, 0.2689, 0.5186], ["C", "2i", 0.2912, 0.9668, 0.1568], ["C", "2i", 0.4508, 0.4502, 0.0488], ["C", "2i", 0.4829, 0.7724, 0.0737], ["O", "2i", 0.0544, 0.7023, 0.0697], ["O", "2i", 0.0405, 0.0748, 0.8001], ["O", "2i", 0.0702, 0.4411, 0.2046], ["O", "2i", 0.1338, 0.9296, 0.6157], ["O", "2i", 0.3131, 0.6558, 0.4652], ["O", "2i", 0.3436, 0.5324, 0.3204], ["O", "2i", 0.3823, 0.9162, 0.5952], ["N", "2i", 0.0213, 0.5956, 0.1769], ["N", "2i", 0.2295, 0.9388, 0.0609], ["N", "2i", 0.2398, 0.9876, 0.6076], ["N", "2i", 0.302, 0.5457, 0.4317], ["N", "2i", 0.3365, 0.83, 0.0118], ["H", "2i", 0.0874, 0.1688, 0.1695], ["H", "2i", 0.127, 0.5828, 0.6388], ["H", "2i", 0.1727, -0.0143, 0.3345], ["H", "2i", 0.2728, 0.1347, 0.2544], ["H", "2i", 0.3399, 0.2364, 0.4426], ["H", "2i", 0.3507, 0.5333, 0.0813], ["H", "2i", 0.4749, 0.6607, 0.8561], ["S", "2i", 0.3497, 0.3764, 0.9541], ["S", "2i", 0.4966, 0.8555, 0.1935]], "relaxed_in": "r²SCAN+rVV10", "starting_structure": "a measured one from the Crystallography Open Database"}, "values": {"band_gap_eV": 2.68, "gap_type": "direct", "valence_top_at": "zone-boundary point k = (0.5, 0.5, 0.5)", "conduction_bottom_at": "zone-boundary point k = (0.5, 0.5, 0.5)", "least_direct_gap_eV": 2.68, "sizes_of_the_largest_moments_within_atomic_spheres_μB": {"Cu": 0.75}}, "ground_state": {"method": "r²SCAN+rVV10", "program": "dft", "energy_above_hull_meV_per_atom": 548, "band_gap_eV": 1.66, "magnetic_order": "ferromagnetic", "kind_of_order_is_decided_in_this_method": false}, "notes_on_the_results": {"notes": ["Both edges belong to the minority spin.", "The remaining notes are on the crystal's structure and ground state.", "The crystal's relaxation moved far from the starting structure.", "Its volume ends 8% smaller than in the measured structure from which it began. The calculation leaves out thermal and zero-point expansion.", "The magnetic order is undecided, since the lowest states are too close to rank with confidence. The spins lie 8.9 Å or more apart and hardly couple, so they would be paramagnetic at all but the lowest temperatures."]}, "run_times": {"this_property": ["HSE06 single point with band energies (63 atoms, 12 k-points, bands at 7 k-points, spin-polarised): 86 s on 32 vCPUs (AMD EPYC)."]}}